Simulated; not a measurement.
{"material": "amorphous Zr₁O₁.₄₅N₀.₃₆ on monolayer WSe₂", "family": "amorphous insulators on monolayer channels", "design": {"channel": "WSe2", "host": "Zr", "guest": "Zr", "share": 0.5, "nitrogen": 0.2}, "what": "one periodic stack of amorphous Zr₁O₁.₄₅N₀.₃₆ and monolayer WSe₂, with two interfaces", "formula": "W12Zr42H8N16O64Se24", "method": "A stack is periodic, with one perfect trigonal prismatic sheet of 12 formula units between the two faces of a film of the insulator. The film was melted and quenched alone by the learned potential PET-MAD, with every mass set to 25 u, and four hydrogens on each face, which extra anions balance (two H₂O in an oxide). Restraints kept it within 21 Å, the anions apart, and each hydrogen on an anion near its face. That potential, with D3's dispersion, laid the sheet on the film and set the stack's height. Then r²SCAN+rVV10 relaxed its atoms for up to about eight steps at Γ, and r²SCAN at one other k-point lined up the sheet and the film's middle by the potentials at their atoms. The insulator's edges are medians over 6 cells of the glass alone, which PET-MAD quenched and r²SCAN relaxed. They are from PBE0 with 1/ε∞ of exact exchange, in one snapshot of PET-MAD's zero-point and 300 K vibrations. The sheet is cut from the 2H crystal, as r²SCAN+rVV10 relaxes that. Its edges are the free sheet's in HSE06, each moved as spin–orbit coupling moves r²SCAN's. The code is our DFT code, but for the crystal, the spin–orbit shifts and the glass's ε∞, which are VASP's.", "check_against_measurements": {"summary": "This method failed its check, against 20 barriers for holes by photoemission on MoS₂ and WS₂ of one or more layers. A change of insulator was 1.31 eV off (root mean square), where 0.5 was allowed and predicting no change gives 1.28. The values were 1.0 eV off, and the worst, one each of TiO₂ and ZnO, 2.5 eV. Three changes of channel on silica were 0.95 eV off, against 0.57. Six conduction edges by internal photoemission were from 0.4 eV too low to 1.4 eV too high. These figures are from before hydrogen was tethered to the anions in the melt. The channel's gap, which the barrier for electrons subtracts, is unchecked, as are the density, the permittivity and the bonds.", "properties": {}}, "caveats": ["The barriers rest on the dipoles of the film's faces, which the potential and the assumed amount of hydrogen set, and the standard errors leave that out. The potential feels no long-range field, and nothing keeps a film unpolarised. So a stack's barriers are for the film's middle, between faces whose own can differ by 2 eV. An insulator that is grown on a sheet may meet it quite differently, and its screening of the sheet's gap isn't included.", "A stack has a gap if r²SCAN gives it over 0.3 eV at its one k-point. The others are averaged in, and the mean is unsound if they are the majority.", "By our own rule, a cell is partly crystallised if its cations' strongest Bragg peak is over half a perfect crystal's. Glassy ones have 0.15 to 0.4 of it, and some lie between.", "The hybrid's gaps of these glasses can miss those of real films by about 2 eV either way. Silica's is 9.9 eV against a measured 8.9 (Afanas'ev and Stesmans, 2000).", "The quick quench leaves defects in some films, such as molecules of water, or silicon with under four anions."], "this_stack": {"electron_barrier_ev": 0.447, "hole_barrier_ev": 1.93, "r2scan_gap_at_one_k_point_ev": 2.04}, "mean_of_all_stacks": {"electron_barrier_ev": 0.966, "hole_barrier_ev": 1.41, "percent_with_a_gap": 100.0}, "partly_crystallised": false, "strongest_bragg_peak_of_the_cations": 0.264, "closest_pair_across_without_hydrogen": {"atoms": "Se–O", "angstrom": 3.1}, "hydrogens_on_no_anion": 0, "oxygens_with_two_or_more_hydrogens": 0, "quench_ps": 14.1, "structure_from_learned_potential": {"lattice_angstrom": [[11.424, 0.0, 0.0], [-5.712, 9.894, 0.0], [0.0, 0.0, 24.746]], "sites_fractional": [["W", 0.1712, 0.6674, 0.0525], ["Se", 0.8373, 0.3362, 0.9868], ["Se", 0.8384, 0.3348, 0.1201], ["W", 0.3382, 0.0012, 0.0525], ["Se", 0.0045, 0.6671, 0.9851], ["Se", 0.005, 0.6692, 0.1197], ["W", 0.1727, 0.168, 0.0523], ["Se", 0.8385, 0.8351, 0.9844], ["Se", 0.839, 0.8359, 0.1174], ["W", 0.3373, 0.5002, 0.0521], ["Se", 0.0067, 0.1686, 0.9855], ["Se", 0.0048, 0.1676, 0.1194], ["W", 0.5034, 0.8331, 0.0531], ["Se", 0.1708, 0.5008, 0.9849], ["Se", 0.1716, 0.501, 0.1195], ["W", 0.5046, 0.334, 0.0525], ["Se", 0.1731, 0.0018, 0.9846], ["Se", 0.171, 0.0009, 0.1195], ["W", 0.6714, 0.6673, 0.0515], ["Se", 0.3387, 0.3342, 0.9849], ["Se", 0.338, 0.3345, 0.1198], ["W", 0.8382, 0.002, 0.0519], ["Se", 0.5042, 0.6676, 0.9848], ["Se", 0.5051, 0.6658, 0.1189], ["W", 0.6705, 0.1674, 0.0533], ["Se", 0.3379, 0.8341, 0.9854], ["Se", 0.3374, 0.834, 0.1201], ["W", 0.8377, 0.5024, 0.0531], ["Se", 0.5055, 0.1675, 0.9852], ["Se", 0.504, 0.1676, 0.1202], ["W", 0.006, 0.8352, 0.0515], ["Se", 0.6715, 0.5005, 0.985], ["Se", 0.6707, 0.5019, 0.1197], ["W", 0.0054, 0.3352, 0.0527], ["Se", 0.6685, 0.9993, 0.9864], ["Se", 0.6715, 0.0003, 0.1199], ["O", 0.1887, 0.902, 0.5366], ["O", 0.9468, 0.6369, 0.6726], ["O", 0.6296, 0.9027, 0.4729], ["Zr", 0.2196, 0.5567, 0.4416], ["O", 0.0572, 0.0393, 0.8503], ["Zr", 0.6247, 0.7002, 0.4815], ["N", 0.5223, 0.3263, 0.6975], ["Zr", 0.2392, 0.9049, 0.3497], ["O", 0.6868, 0.5524, 0.5041], ["O", 0.2159, 0.8617, 0.8476], ["O", 0.2443, 0.5523, 0.358], ["Zr", 0.3379, 0.3616, 0.5177], ["N", 0.9395, 0.7728, 0.4888], ["O", 0.7908, 0.1411, 0.7688], ["O", 0.7843, 0.7464, 0.2329], ["Zr", 0.7664, 0.0344, 0.5266], ["Zr", 0.1343, 0.9543, 0.8039], ["Zr", 0.3453, 0.6319, 0.7093], ["Zr", 0.6097, 0.3922, 0.4469], ["Zr", 0.9679, 0.3499, 0.7491], ["N", 0.997, 0.4982, 0.4558], ["O", 0.9068, 0.9926, 0.4916], ["Zr", 0.9118, 0.0813, 0.8322], ["Zr", 0.8466, 0.3117, 0.4194], ["O", 0.4568, 0.8514, 0.5835], ["Zr", 0.5625, 0.1232, 0.3428], ["Zr", 0.0498, 0.1845, 0.4547], ["N", 0.2239, 0.3841, 0.4547], ["O", 0.2193, 0.5231, 0.2515], ["N", 0.7293, 0.5229, 0.761], ["O", 0.5605, 0.5508, 0.299], ["Zr", 0.0354, 0.5335, 0.6439], ["N", 0.2562, 0.226, 0.6566], ["O", 0.1532, 0.1827, 0.5365], ["O", 0.5763, 0.2714, 0.8301], ["O", 0.996, 0.204, 0.2687], ["N", 0.8167, 0.1589, 0.8802], ["O", 0.4473, 0.0631, 0.5253], ["O", 0.4946, 0.7733, 0.2335], ["O", 0.5507, 0.5169, 0.4191], ["O", 0.3256, 0.2181, 0.7731], ["O", 0.8569, 0.3924, 0.8067], ["O", 0.9671, 0.314, 0.3599], ["O", 0.4332, 0.8311, 0.7268], ["O", 0.3903, 0.0725, 0.2914], ["Zr", 0.0119, 0.8407, 0.6813], ["O", 0.4478, 0.6763, 0.4306], ["Zr", 0.6441, 0.9227, 0.7517], ["N", 0.6715, 0.5784, 0.636], ["O", 0.461, 0.9129, 0.3516], ["O", 0.0509, 0.8774, 0.3543], ["O", 0.4288, 0.2657, 0.4761], ["Zr", 0.3548, 0.8646, 0.8], ["N", 0.8947, 0.2198, 0.4829], ["O", 0.2452, 0.656, 0.5135], ["O", 0.4695, 0.6363, 0.6417], ["O", 0.1145, 0.0309, 0.7262], ["O", 0.5502, 0.9894, 0.8142], ["O", 0.4527, 0.5687, 0.5228], ["O", 0.7038, 0.9769, 0.6734], ["O", 0.2783, 0.4253, 0.5899], ["Zr", 0.8209, 0.6253, 0.5695], ["O", 0.9094, 0.0888, 0.5915], ["Zr", 0.3692, 0.6543, 0.5726], ["Zr", 0.6364, 0.7528, 0.2694], ["O", 0.6765, 0.3209, 0.3847], ["Zr", 0.6981, 0.1926, 0.8293], ["O", 0.4656, 0.3367, 0.5774], ["O", 0.7022, 0.1584, 0.2878], ["O", 0.4676, 0.1092, 0.6301], ["Zr", 0.8264, 0.1697, 0.6491], ["N", 0.8518, 0.3553, 0.6845], ["Zr", 0.4214, 0.5194, 0.3667], ["Zr", 0.7549, 0.7209, 0.7728], ["Zr", 0.7332, 0.4605, 0.6853], ["Zr", 0.8428, 0.1207, 0.3188], ["N", 0.9229, 0.8261, 0.6046], ["Zr", 0.1094, 0.2467, 0.6119], ["Zr", 0.6909, 0.7671, 0.6416], ["O", 0.959, 0.0756, 0.3875], ["O", 0.7276, 0.9157, 0.3185], ["Zr", 0.5738, 0.2403, 0.5668], ["Zr", 0.9446, 0.8925, 0.4133], ["O", 0.1341, 0.0414, 0.4529], ["Zr", 0.5944, 0.8707, 0.3903], ["O", 0.2117, 0.9281, 0.6497], ["Zr", 0.0235, 0.9415, 0.5395], ["O", 0.5925, 0.7252, 0.7292], ["O", 0.7343, 0.7901, 0.4112], ["O", 0.8325, 0.8272, 0.7015], ["O", 0.6821, 0.7997, 0.5574], ["O", 0.3897, 0.0905, 0.3911], ["O", 0.5623, 0.5645, 0.8194], ["Zr", 0.0792, 0.7054, 0.49], ["Zr", 0.134, 0.3734, 0.304], ["O", 0.3061, 0.9769, 0.7549], ["N", 0.2216, 0.8324, 0.4299], ["Zr", 0.529, 0.3809, 0.783], ["Zr", 0.4464, 0.43, 0.6475], ["Zr", 0.8952, 0.3887, 0.5363], ["Zr", 0.3353, 0.7001, 0.2853], ["N", 0.2813, 0.3383, 0.3317], ["N", 0.9909, 0.5929, 0.5639], ["O", 0.9731, 0.7938, 0.7733], ["O", 0.321, 0.6603, 0.7999], ["O", 0.3405, 0.4488, 0.7207], ["O", 0.2434, 0.6444, 0.6366], ["N", 0.7664, 0.896, 0.8066], ["Zr", 0.3396, 0.1204, 0.6939], ["Zr", 0.3438, 0.9347, 0.5906], ["O", 0.0629, 0.2654, 0.7954], ["Zr", 0.179, 0.2459, 0.735], ["O", 0.7057, 0.0953, 0.3897], ["O", 0.7487, 0.411, 0.5905], ["O", 0.7268, 0.1678, 0.5752], ["O", 0.0069, 0.3656, 0.5956], ["O", 0.4961, 0.706, 0.332], ["O", 0.2193, 0.779, 0.2912], ["N", 0.0162, 0.2357, 0.6872], ["O", 0.7092, 0.3155, 0.4918], ["Zr", 0.3052, 0.0259, 0.4638], ["O", 0.1279, 0.5253, 0.7225], ["H", 0.29, 0.2558, 0.3234], ["H", 0.5802, 0.4868, 0.2824], ["H", 0.3905, 0.0452, 0.2546], ["H", 0.8598, 0.7417, 0.2188], ["H", 0.249, 0.5864, 0.8194], ["H", 0.846, 0.1919, 0.9184], ["H", 0.8208, 0.4523, 0.7945], ["H", 0.4971, 0.5914, 0.8284]]}, "structure_after_r2scan": {"lattice_angstrom": [[11.424, 0.0, 0.0], [-5.712, 9.894, 0.0], [0.0, 0.0, 24.746]], "sites_fractional": [["W", 0.2754, 0.6909, 0.0572], ["Se", 0.9435, 0.3589, 0.9912], ["Se", 0.9425, 0.3575, 0.1255], ["W", 0.4422, 0.025, 0.0567], ["Se", 0.1084, 0.6905, 0.9898], ["Se", 0.1098, 0.6913, 0.1253], ["W", 0.2752, 0.1908, 0.0573], ["Se", 0.9427, 0.8581, 0.9901], ["Se", 0.9433, 0.857, 0.1251], ["W", 0.4422, 0.5242, 0.0568], ["Se", 0.108, 0.1906, 0.9902], ["Se", 0.1099, 0.1915, 0.1256], ["W", 0.6081, 0.8567, 0.0577], ["Se", 0.2751, 0.5239, 0.9896], ["Se", 0.2771, 0.525, 0.1247], ["W", 0.6093, 0.3578, 0.0573], ["Se", 0.275, 0.0245, 0.9894], ["Se", 0.2763, 0.0245, 0.1247], ["W", 0.7757, 0.691, 0.0575], ["Se", 0.4422, 0.357, 0.9896], ["Se", 0.4423, 0.3578, 0.1246], ["W", 0.9429, 0.0241, 0.0584], ["Se", 0.6095, 0.6913, 0.9896], ["Se", 0.6079, 0.6897, 0.1245], ["W", 0.7755, 0.1901, 0.0579], ["Se", 0.4423, 0.8575, 0.9895], ["Se", 0.4414, 0.8589, 0.1243], ["W", 0.9424, 0.525, 0.058], ["Se", 0.61, 0.1917, 0.9897], ["Se", 0.6085, 0.1906, 0.1248], ["W", 0.1096, 0.8575, 0.0573], ["Se", 0.7762, 0.5247, 0.99], ["Se", 0.7751, 0.5244, 0.1253], ["W", 0.1098, 0.3577, 0.0579], ["Se", 0.776, 0.022, 0.9913], ["Se", 0.7748, 0.0231, 0.1258], ["O", 0.1619, 0.8971, 0.5349], ["O", 0.9158, 0.6315, 0.6685], ["O", 0.607, 0.8969, 0.4698], ["Zr", 0.1849, 0.5534, 0.4389], ["O", 0.0269, 0.0386, 0.8485], ["Zr", 0.5968, 0.7004, 0.4827], ["N", 0.4918, 0.3224, 0.6959], ["Zr", 0.2108, 0.895, 0.3481], ["O", 0.6662, 0.5513, 0.4995], ["O", 0.1868, 0.8609, 0.8462], ["O", 0.2139, 0.5435, 0.355], ["Zr", 0.3247, 0.3653, 0.5113], ["N", 0.9123, 0.7689, 0.4885], ["O", 0.7588, 0.1366, 0.7667], ["O", 0.7686, 0.7412, 0.2379], ["Zr", 0.7419, 0.0314, 0.524], ["Zr", 0.1036, 0.9512, 0.8028], ["Zr", 0.3154, 0.6276, 0.7089], ["Zr", 0.5909, 0.3923, 0.4438], ["Zr", 0.9362, 0.3453, 0.7478], ["N", 0.967, 0.492, 0.4529], ["O", 0.883, 0.9888, 0.4885], ["Zr", 0.8801, 0.0781, 0.8314], ["Zr", 0.8175, 0.3027, 0.4165], ["O", 0.4258, 0.8404, 0.5843], ["Zr", 0.5337, 0.1142, 0.3403], ["Zr", 0.0274, 0.1791, 0.4518], ["N", 0.1948, 0.3831, 0.4511], ["O", 0.1768, 0.5142, 0.2487], ["N", 0.6979, 0.5186, 0.7582], ["O", 0.5486, 0.5366, 0.3138], ["Zr", 0.0047, 0.5268, 0.6428], ["N", 0.2267, 0.2227, 0.654], ["O", 0.1333, 0.1835, 0.5316], ["O", 0.5459, 0.2691, 0.8275], ["O", 0.9635, 0.1897, 0.2665], ["N", 0.787, 0.1599, 0.8793], ["O", 0.4209, 0.0443, 0.5229], ["O", 0.4657, 0.7352, 0.2325], ["O", 0.4696, 0.4702, 0.4332], ["O", 0.2949, 0.2129, 0.77], ["O", 0.8244, 0.3873, 0.8041], ["O", 0.935, 0.304, 0.356], ["O", 0.4026, 0.8277, 0.7248], ["O", 0.3603, 0.0617, 0.2899], ["Zr", 0.9828, 0.8368, 0.6803], ["O", 0.4181, 0.6723, 0.4305], ["Zr", 0.6137, 0.9214, 0.7493], ["N", 0.6416, 0.5738, 0.6339], ["O", 0.4335, 0.9036, 0.3498], ["O", 0.0207, 0.8635, 0.3536], ["O", 0.4224, 0.2529, 0.4827], ["Zr", 0.3234, 0.8609, 0.7984], ["N", 0.8693, 0.2141, 0.4797], ["O", 0.2118, 0.6461, 0.5124], ["O", 0.4396, 0.6313, 0.6407], ["O", 0.0833, 0.0276, 0.7241], ["O", 0.5191, 0.9859, 0.8123], ["O", 0.4312, 0.5695, 0.5251], ["O", 0.6763, 0.9729, 0.6706], ["O", 0.2508, 0.4212, 0.5856], ["Zr", 0.7943, 0.6223, 0.5681], ["O", 0.8852, 0.0852, 0.5882], ["Zr", 0.3325, 0.6436, 0.572], ["Zr", 0.6091, 0.7285, 0.2729], ["O", 0.649, 0.3161, 0.3803], ["Zr", 0.665, 0.1882, 0.8278], ["O", 0.4354, 0.3368, 0.5758], ["O", 0.6709, 0.1429, 0.2853], ["O", 0.4361, 0.1098, 0.6252], ["Zr", 0.7996, 0.1658, 0.6456], ["N", 0.823, 0.3509, 0.6817], ["Zr", 0.3818, 0.5033, 0.3702], ["Zr", 0.724, 0.7175, 0.7711], ["Zr", 0.7002, 0.453, 0.6829], ["Zr", 0.8112, 0.1065, 0.3172], ["N", 0.8963, 0.8224, 0.6029], ["Zr", 0.0843, 0.2438, 0.6078], ["Zr", 0.6597, 0.7638, 0.6402], ["O", 0.9299, 0.065, 0.385], ["O", 0.6937, 0.9008, 0.3178], ["Zr", 0.5362, 0.2351, 0.5587], ["Zr", 0.915, 0.8832, 0.4121], ["O", 0.1097, 0.035, 0.4498], ["Zr", 0.5621, 0.8582, 0.3885], ["O", 0.1819, 0.9233, 0.6478], ["Zr", 0.9981, 0.9386, 0.5382], ["O", 0.5636, 0.7242, 0.7273], ["O", 0.7028, 0.7692, 0.4102], ["O", 0.802, 0.8212, 0.6994], ["O", 0.6617, 0.8022, 0.5558], ["O", 0.362, 0.0815, 0.3897], ["O", 0.5347, 0.5648, 0.8175], ["Zr", 0.0485, 0.698, 0.4885], ["Zr", 0.0981, 0.3619, 0.2999], ["O", 0.2715, 0.9697, 0.7525], ["N", 0.1969, 0.8215, 0.4287], ["Zr", 0.4978, 0.3788, 0.7813], ["Zr", 0.4158, 0.4274, 0.645], ["Zr", 0.8633, 0.3799, 0.5343], ["Zr", 0.3055, 0.6845, 0.2837], ["N", 0.2494, 0.332, 0.3278], ["N", 0.9585, 0.5841, 0.5614], ["O", 0.9439, 0.7901, 0.7711], ["O", 0.2943, 0.6576, 0.7987], ["O", 0.3104, 0.4443, 0.7194], ["O", 0.2115, 0.6369, 0.6366], ["N", 0.7361, 0.8944, 0.8043], ["Zr", 0.3093, 0.1168, 0.6915], ["Zr", 0.3169, 0.9285, 0.59], ["O", 0.03, 0.2596, 0.7927], ["Zr", 0.1466, 0.2399, 0.7326], ["O", 0.6764, 0.0876, 0.3876], ["O", 0.7132, 0.4018, 0.5854], ["O", 0.7012, 0.1636, 0.5711], ["O", 0.9774, 0.3604, 0.593], ["O", 0.464, 0.6889, 0.3324], ["O", 0.1959, 0.7712, 0.2901], ["N", 0.9882, 0.2331, 0.6839], ["O", 0.6826, 0.307, 0.4867], ["Zr", 0.2805, 0.0151, 0.4626], ["O", 0.0959, 0.5199, 0.7219], ["H", 0.2578, 0.2494, 0.319], ["H", 0.5716, 0.4716, 0.3004], ["H", 0.3559, 0.0359, 0.2525], ["H", 0.8553, 0.7468, 0.2382], ["H", 0.2254, 0.5845, 0.8196], ["H", 0.8289, 0.2125, 0.9139], ["H", 0.7895, 0.4482, 0.7926], ["H", 0.4696, 0.5929, 0.8253]]}, "definitions": "The barrier for holes is the channel's valence edge less the insulator's, and that for electrons is the insulator's conduction edge less the channel's. By our own rule, the glass's valence edge passes over one filled level for every 20 anions, which in oxides usually puts it 0.2 to 0.7 eV under the highest, and with nitrogen can put it further. Its conduction edge passes over up to as many empty levels that are spread over fewer than ten atoms.", "run_times": ["r²SCAN and HSE06 on the channel in our DFT code, 2 runs (3 to 12 atoms): 24 to 45 s each on 16 vCPUs (AMD EPYC, Intel Xeon).", "melt, quench and vibrations of the glass with PET-MAD, 6 runs (101 atoms): 2,112 to 2,162 s each on 4 vCPUs (AMD EPYC).", "r²SCAN relaxation of the glass in our DFT code, 6 runs (101 atoms): 88 to 740 s each on 16 vCPUs (AMD EPYC).", "levels of the glass in our DFT code, once with HSE06 and twice with dielectric-dependent PBE0, 6 runs (101 atoms): 194 to 850 s each on 16 vCPUs (AMD EPYC, Intel Xeon).", "melt and quench of the film with PET-MAD, 16 runs (130 atoms): 825 to 1,561 s each on 4 vCPUs (Intel Xeon).", "relaxation of the sheet on the film with PET-MAD and D3, 16 runs (166 atoms): 211 to 730 s each on 4 vCPUs (AMD EPYC, Intel Xeon).", "r²SCAN+rVV10 relaxation of the stack in our DFT code, 16 runs (166 atoms): 84 to 163 s each on 16 vCPUs (AMD EPYC)."]}